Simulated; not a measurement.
{"formula": "AgCu2PdCl6", "space_group": "P-1", "property": "orbital make-up of the electronic states", "method": {"name": "r²SCAN+U+rVV10 (U = 3 eV on Cu), with Löwdin's projections of the states", "program": "our DFT code", "known_error": "In our tests on eleven compounds of Cr to Ni, VASP's U, which acts on other orbitals than our DFT code's, gave the d states 1 to 9 points more of the valence edge, in one made the lowest empty state another band's, and moved the d states' centre up by up to 0.4 eV and the anion's p down by up to 0.6 in the five where those were compared, while another choice of orbitals often changes a share by 10 to 60% of itself."}, "notes": ["Our DFT code projects the states on free atoms' orbitals, made orthogonal by Löwdin's method, and our own script averages over energy, so counts and shares are approximate.", "A shell's centre is the mean energy of the middle 80% of its filled states, over all its element's atoms, and its marks are the means around their 10% and 90% points. Its count includes its share of the bonds, so a formally empty shell has one too.", "Energies are from the Fermi level, and states are counted down to −12 eV, or −17 for Cl 3p. A shell may have gaps between its marks, so its centre is a mean and needn't be a level. Weight in a distant band can pull a mark far out, and the centre too.", "The U lowers the filled states of the shell that it acts on and raises the empty ones, so these figures depend on its size.", "Densities of states are of both spins, and are converged to about 5%, except beside narrow peaks and in dips. Those at the Fermi level are averaged over about 0.1 eV, so beside a steep edge they take in its tail.", "The rest of the states lies in shells that aren't named, such as most elements' outer s, or in no orbital, as between the atoms. Most metals' empty p shells aren't projected on, so their neighbours' counts and shares take in part of that weight.", "The remaining notes are on the crystal's structure and ground state.", "r²SCAN+U+rVV10 can choose the wrong magnetic order, or give one to a crystal that really has none."], "caution": "The crystal's structure or ground state is in some doubt; see the notes after the results.", "structure": {"cell": {"a": 6.331, "b": 6.365, "c": 6.872, "alpha": 63.64, "beta": 62.8, "gamma": 60.9}, "sites": [["Ag", "1a", 0, 0, 0], ["Cu", "2i", 0.2352, 0.2441, 0.2735], ["Pd", "1h", 0.5, 0.5, 0.5], ["Cl", "2i", 0.1134, 0.4131, 0.739], ["Cl", "2i", 0.2598, 0.8913, 0.2569], ["Cl", "2i", 0.4173, 0.7342, 0.7396]], "relaxed_in": "r²SCAN+U+rVV10 (U = 3 eV on Cu)", "starting_structure": "a calculated one from the Alexandria database"}, "values": {"filled_shells": {"Ag 4d": {"electrons_per_atom": 9.8, "centre_eV": -3.03, "lower_mark_eV": -4.9, "upper_mark_eV": -1.5}, "Cu 3d": {"electrons_per_atom": 9.8, "centre_eV": -1.87, "lower_mark_eV": -4.0, "upper_mark_eV": -0.9}, "Pd 4d": {"electrons_per_atom": 8.6, "centre_eV": -3.31, "lower_mark_eV": -5.7, "upper_mark_eV": -1.3}, "Cl 3p": {"electrons_per_atom": 5.5, "centre_eV": -3.71, "lower_mark_eV": -5.6, "upper_mark_eV": -1.1}}, "states_at_the_fermi_level_per_eV_per_atom": 0.25, "mean_states_per_eV_per_atom_in_ranges_from_the_fermi_level": {"−1.5 to 0 eV": 0.91, "−0.3 to 0 eV": 0.21, "0 to 0.3 eV": 0.27, "0 to 1.5 eV": 0.2}, "shares_at_the_fermi_level_percent": {"Cl 3p": 50, "Pd 4d": 27, "Cu 3d": 12, "Ag 4d": 7, "the rest": 4}, "states_at_the_fermi_level_per_eV_per_atom_of_its_element": {"Ag 4d": 0.17, "Cu 3d": 0.15, "Pd 4d": 0.67, "Cl 3p": 0.21}}, "ground_state": {"method": "r²SCAN+U+rVV10", "program": "our DFT code", "energy_above_hull_meV_per_atom": 38, "magnetic_order": "ferromagnetic", "kind_of_order_is_decided_in_this_method": false}, "notes_on_the_results": {"notes": ["Within 1.5 eV of the Fermi level the density of states, per eV and atom and averaged over about 0.1 eV, is highest (2.11) at −0.90 eV. It stays above half of that from −1.08 to −0.68 eV. Within 1.5 eV of the Fermi level it is lowest (0.000) at the upper end of that range.", "The remaining notes are on the crystal's structure and ground state.", "The crystal's relaxation moved far from the starting structure.", "The crystal's strongest bonds, judged by their lengths, formed layers before its relaxation, and now form a three-dimensional network.", "The magnetic order is undecided, since the lowest states are too close to rank with confidence.", "The crystal comes out as a metal with its U, which suits insulators: a U favours moments, and an order of charges or orbitals that would open a gap can be missed."]}, "run_times": {"this_property": ["Our DFT code, r²SCAN+U+rVV10 single point with density of states (10 atoms, 294 k-points, 1,859-point k-mesh for the density of states, spin-polarised): 2.9 min on 16 vCPUs (Intel Xeon)."]}}